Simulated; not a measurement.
{"formula": "CdAtBr", "space_group": "P2_1/m", "property": "refractive index and optical absorption", "method": {"name": "r²SCAN+rVV10 by independent particles, moved to HSE06's gap, without excitons, local fields, phonons or spin–orbit coupling", "program": "dft", "known_error": "In our tests on 54 crystals with direct gaps over 1.2 eV, it missed the refractive index measured below the gap by 3% on average, while Abbe numbers were about a quarter too high, and absorption near the edge was often only half the measured."}, "notes": ["Local fields would lower the index and the absorption most for light polarised perpendicular to its layers. In our tests on four layered semiconductors, that index less the one within the layers was 0.2 to 0.6 too high, so a large birefringence may be half the real one, and a small one many times too small or of the wrong sign. If p, d or f levels of At form a band edge, spin–orbit coupling mixes them, which can shrink the spread between polarisations.", "The onsets share the error of HSE06's gap. We have no test against measurement on compounds of Po or At, and in our tests on 56 of Tl, Pb or Bi, HSE06 without spin–orbit coupling missed the measured gap by 0.5 eV on average, and was usually too wide.", "The remaining notes are on the crystal's structure and ground state.", "Nearly all the compounds of At from which the hull is built are copies of like elements' compounds, so a missing competing phase is likelier than usual.", "Spin–orbit coupling, left out unless a result names it, is strong in At. In our r²SCAN tests it raised four astatides' formation energies by 0.2 eV per At atom, lowered KAtF₄'s by as much, and narrowed the astatides' gaps by up to 0.9 eV.", "The gap in r²SCAN+rVV10 is typically 20 to 30% too narrow, by our tests.", "With spin–orbit coupling a gap in r²SCAN+rVV10 is usually too narrow, so it needn't be nearer the real one than the gap without."], "caution": "Some of these results are doubtful; see the notes after them.", "structure": {"cell": {"a": 7.157, "b": 4.195, "c": 6.904, "beta": 93.48}, "sites": [["Cd", "2e", 0.2465, 0.25, 0.0063], ["At", "2e", 0.6007, 0.25, 0.2663], ["Br", "2e", 0.908, 0.25, 0.7792]], "relaxed_in": "r²SCAN+rVV10", "starting_structure": "a guess, made by putting other elements into another crystal's structure, with its cell estimated from like compounds, by learned potentials and a fit to DFT's volumes"}, "values": {"refractive_index_at_long_wavelengths": 2.25, "electronic_permittivity": 5.04, "refractive_index_at_589_nm": 2.39, "refractive_index_at_589_nm_by_polarisation": {"at 8° from a": 2.34, "nearly perpendicular to the ab plane": 2.38, "along b": 2.44}, "birefringence_at_long_wavelengths": 0.052, "birefringence_at_589_nm": 0.104, "abbe_number": null, "onset_of_direct_absorption_at_1_per_μm_eV": 2.63, "onset_above_band_gap_eV": 0.26, "onset_of_direct_absorption_at_10_per_μm_eV": 3.58, "direct_absorption_at_589_nm_per_μm": 0, "efficiency_of_an_ideal_solar_cell_0.5_μm_thick_by_direct_absorption_percent": 9.4}, "ground_state": {"method": "r²SCAN+rVV10", "program": "dft", "energy_above_hull_meV_per_atom": 14, "magnetic_order": "none"}, "notes_on_the_results": {"notes": ["Every transition is moved up by 0.40 eV, which makes the least direct gap 2.45 eV, as in HSE06. The band gap in HSE06 is 2.37 eV, and without phonons nothing is absorbed between the two.", "The transition across r²SCAN+rVV10's least direct gap, at Γ, is allowed: its Kane energy 2|p|²/m is 2.09 eV, as a mean over polarisations.", "Some polarisation reaches 1 per μm at 2.47 eV, and at 3.29 eV all of them do, a spread of 0.82 eV. The first polarisation lies along b and the last nearly perpendicular to the bc plane, 90° apart.", "Up to 9 eV, the mean ε₂, smoothed by 0.1 eV, has peaks of 4.3 at 4.0 eV, 8.1 at 6.6 eV and 5.3 at 7.8 eV.", "The mean index rises by 0.1443 from 656 to 486 nm, for an Abbe number of 9.6, which doesn't count, since the crystal absorbs at or near those wavelengths.", "Sunlight (AM1.5G) offers 7.9 mA/cm² above the band gap of 2.37 eV, of which a film 500 nm thick on a mirror, with no reflection at its front, absorbs 5.0 by direct transitions. With only the radiative loss of a perfect absorber with that gap, a film's efficiency would be 9.4%.", "Spin–orbit coupling, which is left out, narrows the least direct gap by 0.65 eV, and may move the onsets by as much. The absorption at 589 nm could then be much stronger. A solar cell's efficiency could be far from this one."]}, "run_times": {"this_property": ["HSE06 single point with band energies (6 atoms, 48 k-points, bands at 3 k-points): 19 s on 16 vCPUs (Intel Xeon).", "r²SCAN+rVV10 single point with independent-particle optics, 2 runs (6 atoms, 80 k-points): 26 s (1 k-point for the optics, 13 empty bands) and 5.2 min (36 empty bands, k·p interpolation between the k-points) on 4 vCPUs (Intel Xeon).", "Together these used 28 vCPU-minutes."]}}